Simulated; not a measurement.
{"formula": "NdTeF", "space_group": "P4/nmm", "property": "phonon spectrum", "method": {"name": "harmonic phonons by finite displacements in r²SCAN", "program": "Our DFT code for the forces and phonopy 4.13 for the interpolation, with our own scripts for the force constants and sums", "known_error": "In our tests of r²SCAN on insulators without moments, the highest optical frequency at Γ, without any longitudinal shift, was typically 1.3% from the measured one (91 crystals) and the entropy at 298 K 1.2% (62), with nine in ten within about 6 and 4%, but one soft polar mode was 30% too low."}, "notes": ["The force constants are from frozen waves at 10 distinct wavevectors, on a superlattice that is at least 16 Å across.", "The LO–TO splitting is from Born charges and ε∞ found by perturbation theory in our DFT code with r²SCAN.", "The optical frequencies at Γ are without the shift of the longitudinal modes.", "The sums over the modes are given whether or not the crystal survives to each temperature, and leave out anharmonicity and thermal expansion.", "The sums also lack the part of the 4f electrons that are held in the core.", "An instability between the calculated wavevectors could be missed, as could a weak one to a uniform strain.", "The Debye temperature is that of a Debye spectrum with the same mean frequency, and can lie far from the usual one, which rests on the sound waves.", "The dispersion's lines are in the reciprocal axes of the conventional cell, and run from Γ up to the wave that doubles the primitive cell. A point with * is interpolated, which is least sure for the lowest branches, and can make a real mode imaginary. At ζ = 0 the longitudinal modes have their shift for that direction.", "Our tests of these vibrations against measurement had no crystal with a partly filled 4f shell in the core.", "The values leave out spin–orbit coupling.", "The remaining notes are on the crystal's structure and ground state.", "Nd is calculated as trivalent, with its 4f electrons held in the core, so their moment and levels are left out. Its PAW file is pslibrary's, regenerated with an added f projector that was set by agreement with VASP.", "With spin–orbit coupling a gap in r²SCAN is usually too narrow, so it needn't be nearer the real one than the gap without.", "The ground state's values with spin–orbit coupling are our DFT code's without it, plus the changes that VASP finds in r²SCAN, since our DFT code can't add it with our PAW files that hold 4f electrons in the core."], "caution": "The crystal's structure or ground state is in some doubt; see the notes after the results.", "values": {"has_imaginary_modes": false, "highest_frequency_cm-1": 365, "optical_frequencies_at_gamma_cm-1": [75, 75, 107, 113, 126, 126, 142, 142, 145, 176, 176, 235, 235, 246, 274], "highest_longitudinal_frequency_at_gamma_cm-1": 364, "frequencies_at_zone_boundary_cm-1": {"Z": [49, 49, 54, 54, 70, 78, 133, 133, 134, 137, 137, 162, 177, 177, 235, 235, 244, 365], "R": [65, 65, 88, 88, 99, 99, 109, 109, 136, 136, 156, 156, 207, 207, 228, 228, 258, 258], "X": [72, 72, 90, 90, 98, 98, 109, 109, 130, 130, 155, 155, 207, 207, 230, 230, 258, 258], "M": [74, 74, 84, 84, 103, 103, 117, 117, 133, 133, 161, 161, 162, 162, 256, 256, 264, 264], "A": [79, 79, 91, 91, 96, 96, 106, 106, 147, 147, 156, 156, 162, 162, 255, 255, 257, 257]}, "dispersion_cm-1": {"(ζ, 0, 0)": {"ζ = 0": [0, 0, 0, 75, 75, 107, 113, 126, 138, 142, 142, 145, 176, 229, 235, 235, 246, 274], "ζ = 1/8*": [27, 29, 41, 77, 77, 101, 116, 125, 140, 141, 143, 143, 179, 228, 233, 235, 247, 271], "ζ = 1/4*": [51, 56, 76, 79, 84, 89, 122, 126, 130, 133, 146, 150, 187, 227, 227, 234, 249, 266], "ζ = 3/8*": [71, 75, 76, 80, 93, 101, 116, 120, 121, 135, 150, 155, 197, 218, 228, 232, 253, 262], "ζ = 1/2": [72, 72, 90, 90, 98, 98, 109, 109, 130, 130, 155, 155, 207, 207, 230, 230, 258, 258]}, "(ζ, ζ, 0)": {"ζ = 0": [0, 0, 0, 75, 75, 107, 113, 126, 138, 142, 142, 145, 176, 229, 235, 235, 246, 274], "ζ = 1/8*": [30, 36, 62, 77, 83, 97, 117, 128, 137, 137, 145, 146, 172, 227, 233, 238, 247, 269], "ζ = 1/4": [53, 61, 81, 82, 100, 115, 118, 121, 126, 130, 149, 150, 170, 205, 246, 248, 250, 264], "ζ = 3/8*": [69, 74, 82, 92, 96, 100, 113, 132, 132, 133, 150, 156, 166, 177, 254, 258, 259, 261], "ζ = 1/2": [74, 74, 84, 84, 103, 103, 117, 117, 133, 133, 161, 161, 162, 162, 256, 256, 264, 264]}, "(0, 0, ζ)": {"ζ = 0": [0, 0, 0, 75, 75, 107, 126, 126, 142, 142, 145, 148, 176, 176, 235, 235, 246, 364], "ζ = 1/8*": [14, 14, 19, 73, 73, 105, 127, 127, 140, 141, 141, 152, 176, 176, 235, 235, 246, 364], "ζ = 1/4*": [27, 27, 37, 68, 68, 99, 129, 129, 136, 140, 140, 157, 177, 177, 235, 235, 245, 364], "ζ = 3/8*": [40, 40, 56, 61, 61, 89, 132, 132, 134, 138, 138, 161, 177, 177, 235, 235, 245, 365], "ζ = 1/2": [49, 49, 54, 54, 70, 78, 133, 133, 134, 137, 137, 162, 177, 177, 235, 235, 244, 365]}}, "density_of_states": {"bin_width_cm-1": 20, "percent_of_modes": [0, 1, 3, 12, 12, 11, 15, 12, 4, 3, 3, 7, 12, 3, 0, 0, 0, 0, 0]}, "mean_frequency_cm-1": 148, "mean_frequency_by_element_cm-1": {"Nd": 111, "Te": 111, "F": 223}, "debye_temperature_of_the_mean_frequency_K": 284, "widest_gap_cm-1": 0, "zero_point_energy_meV_per_atom": 27.6, "vibrational_free_energy_meV_per_atom": {"50 K": 27, "100 K": 22, "200 K": 1, "298 K": -32, "600 K": -176, "1000 K": -427}, "vibrational_entropy_J_per_K_mol_atoms": {"50 K": 4.4, "100 K": 13.4, "200 K": 27.4, "298 K": 36.6, "600 K": 53.6, "1000 K": 66.3}, "isochoric_heat_capacity_J_per_K_mol_atoms": {"50 K": 8.8, "100 K": 17.2, "200 K": 22.4, "298 K": 23.7, "600 K": 24.6, "1000 K": 24.8}, "isochoric_specific_heat_at_298_K_J_per_g_K": 0.245, "mean_on_site_force_constant_N_per_m": {"Nd": 118, "Te": 102, "F": 58}, "rms_displacement_along_one_axis_at_298_K_Å": {"Nd": 0.082, "Te": 0.084, "F": 0.107}, "rms_displacement_along_one_axis_at_0_K_Å": {"Nd": 0.035, "Te": 0.037, "F": 0.066}, "rms_displacement_by_axis_at_298_K_Å": {"Nd": {"c": 0.091, "perpendicular to c": 0.078}, "Te": {"c": 0.093, "perpendicular to c": 0.08}, "F": {"c": 0.095, "perpendicular to c": 0.113}}}, "structure": {"origin_choice": 2, "cell": {"a": 4.215, "c": 7.583}, "sites": [["Nd", "2c", 0.25, 0.25, 0.1963], ["Te", "2c", 0.25, 0.25, 0.6453], ["F", "2a", 0.75, 0.25, 0]], "relaxed_in": "r²SCAN", "starting_structure": "a calculated one from the Materials Project"}, "ground_state": {"method": "r²SCAN", "program": "our DFT code", "energy_above_hull_meV_per_atom": 46, "magnetic_order_without_4f_moments": "none"}, "notes_on_the_results": {"notes": ["The zone's boundary is listed only where a wave doubles the cell. The softest mode there has 57% of its kinetic energy on Te and 42% on Nd, and moves the atoms mostly perpendicular to c. Te moves furthest.", "The spectrum has no gap wider than 6 cm⁻¹.", "The remaining notes are on the crystal's structure and ground state.", "The ground state's band edges weren't searched for again with spin–orbit coupling, so its gap with that may be too wide.", "At its size, the gap in r²SCAN is typically 20 to 40% too narrow, by our tests, and can be under half the real one."]}, "run_times": {"this_property": ["Our DFT code, r²SCAN single point (6 atoms, 512 k-points): 17 s on 4 vCPUs (AMD EPYC).", "Our DFT code, r²SCAN single point, 36 runs: from 17 s (6 atoms, 512 k-points) to 98 s (24 atoms, 128 k-points) on 16 vCPUs, summing to 32 min.", "Our DFT code, r²SCAN DFPT permittivity and Born charges with their ground state (6 atoms, 192 k-points, 1,568-point k-mesh for the field's response in a reduced basis, 2,048-point k-mesh for the sum of the electric susceptibility): 51 s on 16 vCPUs (AMD EPYC).", "phonopy, phonon spectrum and thermal properties from given force constants (6 atoms): 2 s on 4 vCPUs (AMD EPYC).", "phonopy, phonon density of states from given force constants (6 atoms): 2 s on 4 vCPUs (AMD EPYC).", "phonopy, phonon dispersion from given force constants (6 atoms): 2 s on 4 vCPUs (AMD EPYC).", "Together these used 8.9 vCPU-hours."]}}